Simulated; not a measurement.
{"formula": "La3ZnAl3Ge2", "space_group": "P-62m", "property": "optical response and colour of a metal", "method": {"name": "r²SCAN", "program": "dft", "known_error": "In our tests on 21 metals, its reflectance near 633 nm missed the measured one by 4 percentage points in the median, but by 19 to 28 in copper, TiN and AuAl₂, and in an earlier test by 38 in VN."}, "notes": ["The spectrum is that of independent particles, without local fields or spin–orbit coupling. The free electrons' damping isn't calculated, but taken as 0.1 eV. The transitions between bands are smeared by 0.1 eV, and their lifetimes, which would smooth peaks and dips, are left out.", "A reflectance is a flat surface's at normal incidence, and the colour is that of its mirror reflection in daylight. They and ε are means over polarisations. The film is free-standing and has that mean ε, and the sunlight is AM1.5G. The sphere is far smaller than the wavelength, and a value for a range is a mean over photon energy. The dip is the lowest clear local minimum from 390 to 750 nm, and its place is only rough.", "r²SCAN misplaces the f levels of La, so the transitions from or to them are unreliable.", "The lowest plasmon is taken as the first energy at which ε₁ rises through zero with an ε₂ under 2, or under 5 if that zero is sharp. The strongest peak of energy loss can lie far higher. Over 8 eV ε₁ often grazes zero, so the plasmon can be many eV wide, and another zero could have counted. Its energy hasn't been tested against measurement."], "values": {"unscreened_plasma_energy_of_free_electrons_eV": 2.17, "least_unscreened_plasma_energy_over_polarisations_eV": 2.07, "polarisation_of_plasmon_and_onset": "none, as they are those of the mean ε", "lowest_plasmon_eV": 13.62, "interband_onset_eV": null, "reflectance_percent": {"450 nm": 58, "550 nm": 58, "633 nm": 58, "650 nm": 59}, "permittivity_at_633_nm": {"ε1": 3.1, "ε2": 29}, "dip_in_reflectance": {"wavelength_nm": 580, "reflectance_percent": 57}, "interband_ε2": {"0.5 eV": 28, "0.75 eV": 21, "1 eV": 34, "1.25 eV": 47, "1.5 eV": 36, "2 eV": 28, "3 eV": 18, "5 eV": 7.0}, "colour_CIELAB": {"L*": 81, "a*": -1, "b*": -1, "C*": 1}, "sunlight_absorbed_by_an_opaque_piece_percent": 41, "daylight_through_a_10_nm_film_percent": 15, "width_of_hyperbolic_range_eV": 0.0, "absorption_of_a_small_sphere_in_water_um2_per_um3": {"400 to 700 nm": 11, "700 to 1350 nm": 3.2}, "mean_interband_ε2_from_800_to_2500_nm": 33}, "structure": {"cell": {"a": 7.392, "c": 4.375}, "sites": [["La", "3f", 0.4027, 0, 0], ["Zn", "1a", 0, 0, 0], ["Al", "3g", 0.7724, 0, 0.5], ["Ge", "2d", "1/3", "2/3", 0.5]], "relaxed_in": "r²SCAN", "starting_structure": "a calculated one from the Alexandria database"}, "ground_state": {"method": "r²SCAN", "program": "dft", "energy_above_hull_meV_per_atom": 71, "magnetic_order": "none"}, "notes_on_the_results": {"notes": ["The free electrons' plasma energy is 2.17 eV (2.2 across c and 2.1 along c). The mean ε₁ first rises through zero at 0.31 eV, but with an ε₂ of 62 that is too damped to count as a plasmon. The lowest zero that is sharp, or has little loss, is the plasmon at 13.62 eV.", "Up to 8 eV, the mean ε₂ of the transitions between bands has a local peak of 47 at 1.3 eV. It is already over 1 at 0.3 eV, the lowest energy that is looked at, so no onset is given. A clear window, in which it stays under 1 just above the plasmon, is looked for only where the plasmon lies under 5 eV.", "At 633 nm, by axis, ε is 5.9 + 33i across c and −2.5 + 21i along c. Depending on the polarisation, it reflects 59% across c and 57% along c, a contrast of 2 points.", "The absorption of a small sphere of it in water has no strong, clear peak between 0.5 and 5 eV, but rises to 77 μm² per μm³ by 5 eV. The sphere's plasmon needs ε₁ near −3.5 and a small ε₂.", "From 1.52 eV to 2.10 eV, ε₁ is negative for one polarisation and positive for another, and that is the widest of several such stretches. But to count as hyperbolic it has to be larger in size than ε₂ in both, and no such range is 0.05 eV wide. Within that stretch it comes nearest at 1.92 eV, where ε is 6.8 + 34i across c and −2.7 + 23i along c."]}, "run_times": {"this_property": ["r²SCAN single point with independent-particle optics (9 atoms, 360 k-points, 137 bands, k·p interpolation between the k-points): 2.4 min on 4 vCPUs (Intel Xeon)."]}}